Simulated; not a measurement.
{"formula": "Ba(IO3)2·H2O", "space_group": "C2/c", "property": "relaxed structure and ground state", "method": {"name": "B3LYP", "program": "dft", "in_general": "The crystal is relaxed with density functional theory in a plane-wave PAW code, using B3LYP, a hybrid functional that was fitted to molecules, with a fifth of exact exchange, with spin. DFT starts from a learned potential's guess (PET-MAD or PET-OMat) where that lies near the starting structure, and from the starting structure too where the guess goes far. A few collinear magnetic orders are tried wherever a moment survives, and the relaxation keeps the starting symmetry unless such an order lowers it. All this is at 0 K, for perfectly ordered crystals, without zero-point energy, spin–orbit coupling, a Hubbard U or long-range dispersion forces. Here r²SCAN relaxes each crystal first and searches its magnetic orders. B3LYP then relaxes it again on a coarser k-mesh, and its energy is corrected to the usual mesh by the change that r²SCAN shows between the two. In HSE06, where we tested it, that leaves an error of about 2 meV per atom in an insulator, and up to 20 in a metal. Where both functionals give a crystal no moments and a gap of over 0.15 eV, and r²SCAN shows that the coarser mesh displaces its structure, that is corrected in the same way."}, "structure": {"cell": {"a": 13.707, "b": 8.312, "c": 9.051, "beta": 131.26}, "sites": [["Ba", "4e", 0, 0.1465, 0.25], ["H", "8f", 0.0313, 0.2487, 0.8612], ["I", "8f", 0.1841, 0.4725, 0.6956], ["O", "4e", 0, 0.8188, 0.25], ["O", "8f", 0.0863, 0.3448, 0.0889], ["O", "8f", 0.1538, 0.0529, 0.6368], ["O", "8f", 0.179, 0.409, 0.4991]], "relaxed_in": "B3LYP", "starting_structure": "a measured one from the Crystallography Open Database", "before_relaxation": {"space_group": "C2/c", "cell": {"a": 13.169, "b": 7.987, "c": 9.048, "beta": 131.23}, "sites": [["Ba", "4e", 0, 0.1412, 0.25], ["H", "8f", 0.0321, 0.26, 0.8604], ["I", "8f", 0.1882, 0.4663, 0.6974], ["O", "4e", 0, 0.8015, 0.25], ["O", "8f", 0.0892, 0.343, 0.0969], ["O", "8f", 0.145, 0.0503, 0.6326], ["O", "8f", 0.1864, 0.4098, 0.5028]]}}, "values": {"volume_Å3_per_atom": 16.15, "density_g_per_cm3": 4.33, "formation_energy_eV_per_atom": -1.009, "band_gap_eV": 5.59, "least_direct_gap_eV": 5.66, "magnetic_order": "none"}, "measured": ["Measured at an unlisted temperature: a = 13.169 Å, b = 7.987 Å, c = 9.048 Å and β = 131.23° (Kellersohn et al., Acta Crystallographica B, 1992; COD 2100756). The relaxed volume is 8.3% larger. In the measured cell, the relaxed fractional coordinates put every atom within 0.14 Å of its measured place."], "notes_on_the_results": {"notes": ["Relaxed Ba(IO₃)₂·H₂O: space group C2/c, 24 atoms in the primitive cell, 16.15 Å³ per atom, 4.33 g/cm³", "Neighbours: Ba has 11 O (7 at 2.72 to 2.93 and 4 at 3.33 to 3.40 Å). H has 1 O at 0.97 Å, and faces 1 O at 1.85 Å (O–H···O 170°). I has 3 O (1 at 1.80, 1 at 1.81 and 1 at 1.82 Å) [IO₃ trigonal pyramid]. O1 has 2 H at 0.97 Å (109° apart) and 1 Ba at 2.72 Å. O2 has 1 I at 1.82 Å and 1 Ba at 2.92 Å. O3 and O4 have 1 I at 1.80 to 1.81 Å and 2 Ba (1 at 2.75 to 2.93 and 1 at 3.33 to 3.40 Å).", "Formation energy: −1.009 eV per atom, from bcc Ba (space group Im-3m), H₂ molecules, solid I₂ (space group Cmce) and O₂ molecules.", "Magnetism: no moments.", "r²SCAN had relaxed the crystal to 14.99 Å³ per atom.", "Band gap (B3LYP): 5.59 eV, indirect, from Γ to the zone-boundary point k = (0.5, 0.5, 0). The least direct gap is 5.66 eV, at the zone-boundary point k = (0.5, 0.5, 0). On this structure r²SCAN's gap is 4.30 eV, and its least direct gap is 4.35 eV. Here k is in the reciprocal axes of the conventional cell."]}, "run_times": {"this_calculation": ["r²SCAN single point, 2 runs (24 atoms): 5 s (2×2×2 k-mesh) and 21 s (3×3×3 k-mesh, spin-polarised) on 4 vCPUs (AMD EPYC).", "r²SCAN single point, 2 runs (24 atoms): 9 s (96 k-points) and 12 s (108 k-points) on 16 vCPUs.", "r²SCAN relaxation (24 atoms, 3×3×3 k-mesh, 8 steps): 13 s on 16 vCPUs (AMD EPYC).", "B3LYP relaxation (24 atoms, 2×2×2 k-mesh, 8 steps): 34 s on 16 vCPUs (AMD EPYC).", "r²SCAN single point with band energies, 2 runs (24 atoms, 3×3×3 k-mesh): 8 s (bands at 74 k-points) and 8 s (bands at 29 k-points) on 16 vCPUs (AMD EPYC).", "B3LYP single point (24 atoms, 16 k-points): 11 s on 16 vCPUs (AMD EPYC).", "Together these used 27 vCPU-minutes."]}}